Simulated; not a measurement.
{"formula": "MgAlO(AsO4)", "space_group": "C2/c", "property": "lattice thermal conductivity", "of": {"temperature_K": 300}, "method": {"name": "harmonic phonons by finite displacements in r²SCAN", "program": "Our DFT code for the forces and phonopy 4.13 for the interpolation, with our own scripts for the force constants and sums", "known_error": "In our tests of r²SCAN, 11 of 136 crystals with a measured structure had an imaginary mode, and in 7 crystals whose lowest mode was at 20i to 73i cm⁻¹, VASP's lay within 9 cm⁻¹ of it."}, "notes": ["The remaining notes are on the crystal's structure and ground state.", "The gap in r²SCAN is typically 20 to 30% too narrow, by our tests."], "caution": "Some of these results are doubtful; see the notes after them.", "structure": {"cell": {"a": 7.261, "b": 8.125, "c": 6.844, "beta": 117.35}, "sites": [["Mg", "4e", 0, 0.298, 0.25], ["Al", "4a", 0, 0, 0], ["As", "4e", 0, 0.6388, 0.25], ["O", "4e", 0, 0.0611, 0.25], ["O", "8f", 0.0101, 0.2426, 0.5528], ["O", "8f", 0.1939, 0.4988, 0.3536]], "relaxed_in": "r²SCAN", "starting_structure": "a calculated one from the Alexandria database"}, "values": {"conductivity_W_per_m_K": null}, "ground_state": {"method": "r²SCAN", "program": "our DFT code", "energy_above_hull_meV_per_atom": 54, "magnetic_order": "none"}, "notes_on_the_results": {"notes": ["No conductivity was calculated, since the Boltzmann equation needs every phonon to be real.", "There are imaginary modes at 1 of the 6 wavevectors that were calculated. The lowest calculated mode is 51i cm⁻¹ at Γ. It has 58% of its kinetic energy on O, 25% on As and 17% on Mg. O moves furthest. So the crystal would distort at 0 K, unless zero-point motion prevents it. Heat can make such a structure stable, which harmonic phonons can't show."]}, "run_times": {"this_property": ["Our DFT code, r²SCAN single point (16 atoms, 128 k-points): 16 s on 4 vCPUs (Intel Xeon).", "Our DFT code, r²SCAN single point, 120 runs: from 8 s (16 atoms, 128 k-points) to 27 s (32 atoms, 64 k-points) on 16 vCPUs, summing to 30 min.", "Our DFT code, r²SCAN DFPT permittivity and Born charges with their ground state (16 atoms, 63 k-points, further k-points of its own for the field's response): 10 s on 16 vCPUs (AMD EPYC).", "phonopy, phonon spectrum and thermal properties from given force constants (16 atoms): 5 s on 4 vCPUs (AMD EPYC).", "phonopy, phonon density of states from given force constants (16 atoms): 3 s on 4 vCPUs (AMD EPYC).", "Together these used 8.1 vCPU-hours."]}}